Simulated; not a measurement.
{"formula": "AgPdRhO4", "space_group": "Imma", "property": "lattice thermal conductivity", "of": {"temperature_K": 300}, "method": {"name": "the phonons' Boltzmann equation with three-phonon, four-phonon and isotope scattering, and wave-like tunnelling between branches, on forces from r²SCAN", "program": "The DFT code, phono3py 4.13 and FourPhonon 1.3, with our own scripts for the force constants", "known_error": "In our test of r²SCAN near 300 K on 44 crystals that are bonded in three dimensions, it lay typically 13% above single crystals' measured values and 50% above polycrystals', and one in ten was off by a factor of 2."}, "notes": ["The crystal is taken as perfectly ordered, and any mixing of its elements on one kind of site, as in a solid solution, would usually lower the conductivity, and greatly if their masses differ widely.", "The conductivity is a mean over directions, for the perfect lattice as it is at 0 K, whether or not that survives to this temperature.", "The force constants were fitted to the forces in 100 randomly displaced supercells, without the long-range forces of Born charges, for which the crystal's gap in r²SCAN is too narrow.", "The strongest bonds set the cubic forces' share, which says little of a loosely held atom.", "The carriers' medians are weighted by the heat that each mode carries, and that of the free path needn't be the product of the other two. These medians follow whichever modes still carry the heat, so more scattering can raise them.", "Branches are counted from the lowest at each wavevector.", "The phonons' mesh has 630 wavevectors, and a listed mode's share of the heat is that of all its equivalent wavevectors together. The modes nearest Γ also stand for the longer waves that the mesh misses, so their shares, and those of the lowest frequencies, depend on the mesh.", "Tunnelling between branches is in the conductivity, and is left out of the shares of the heat and of the medians.", "Wavevectors q are in the reciprocal axes of the conventional cell.", "The remaining notes are on the crystal's structure and ground state.", "r²SCAN puts Cu's and Ag's filled d levels too high, so such a compound's gap is typically 0.8 to 1.5 eV too narrow, and can close."], "structure": {"cell": {"a": 6.246, "b": 6.291, "c": 8.769}, "sites": [["Ag", "4e", 0, 0.25, 0.6283], ["Pd", "4a", 0, 0, 0], ["Rh", "4c", 0.25, 0.25, 0.25], ["O", "8h", 0, 0.0427, 0.2299], ["O", "8i", 0.2096, 0.25, 0.0187]], "relaxed_in": "r²SCAN", "starting_structure": "a calculated one from the Alexandria database"}, "values": {"conductivity_W_per_m_K": 6.5, "conductivity_by_axis_W_per_m_K": {"a": 7.0, "b": 6.0, "c": 6.6}, "isotopically_pure_conductivity_W_per_m_K": 6.6, "conductivity_in_100_nm_grains_W_per_m_K": 4.9, "conductivity_by_axis_within_one_100_nm_grain_W_per_m_K": {"a": 5.1, "b": 4.6, "c": 4.9}, "frequency_below_which_heat_is_carried_in_100_nm_grains_cm-1": {"50%": 161, "90%": 315}, "percent_of_heat_by_the_lowest_three_branches_in_100_nm_grains": 38, "lattice_thermal_diffusivity_mm2_per_s": 2.5, "isochoric_heat_capacity_MJ_per_m3_K": 2.58, "heat_carriers": {"median_free_path_nm": 13, "median_speed_km_per_s": 2.2, "median_lifetime_ps": 6.0, "percent_of_heat_capacity_that_carries_half_the_heat": 3.6}, "frequency_below_which_heat_is_carried_cm-1": {"50%": 73, "90%": 282}, "percent_of_heat_by_frequency_cm-1": {"0 to 50": 38, "50 to 100": 15, "100 to 150": 6, "150 to 200": 8, "200 to 250": 18, "250 to 300": 7, "300 to 350": 4, "over 350": 5}, "percent_of_heat_by_branch": {"1": 16, "2": 17, "3": 18, "4": 1, "5": 0, "6": 0, "7 to 42": 48}, "modes_that_carry_the_most_heat": [{"branch": 3, "at": "q = (1/9, 0, 0)", "equivalent_wavevectors": 2, "frequency_cm-1": 32, "speed_km_per_s": 5.2, "lifetime_ps": 72, "percent_of_heat": 3.5}, {"branch": 3, "at": "q = (0, 0, 1/5)", "equivalent_wavevectors": 2, "frequency_cm-1": 38, "speed_km_per_s": 4.9, "lifetime_ps": 55, "percent_of_heat": 3.3}, {"branch": 3, "at": "q = (1/9, 1/7, 0)", "equivalent_wavevectors": 4, "frequency_cm-1": 49, "speed_km_per_s": 4.8, "lifetime_ps": 26, "percent_of_heat": 2.4}, {"branch": 3, "at": "q = (0, 1/7, 0)", "equivalent_wavevectors": 2, "frequency_cm-1": 39, "speed_km_per_s": 4.9, "lifetime_ps": 33, "percent_of_heat": 2.0}, {"branch": 3, "at": "q = (1/9, 0, 1/5)", "equivalent_wavevectors": 4, "frequency_cm-1": 50, "speed_km_per_s": 4.7, "lifetime_ps": 21, "percent_of_heat": 1.8}, {"branch": 2, "at": "q = (0, 0, 1/5)", "equivalent_wavevectors": 2, "frequency_cm-1": 20, "speed_km_per_s": 2.5, "lifetime_ps": 86, "percent_of_heat": 1.4}, {"branch": 1, "at": "q = (1/9, 0, 0)", "equivalent_wavevectors": 2, "frequency_cm-1": 11, "speed_km_per_s": 1.9, "lifetime_ps": 200, "percent_of_heat": 1.4}, {"branch": 2, "at": "q = (1/9, 0, 0)", "equivalent_wavevectors": 2, "frequency_cm-1": 14, "speed_km_per_s": 2.4, "lifetime_ps": 120, "percent_of_heat": 1.2}], "heat_capacity_weighted_anharmonic_linewidth_percent_of_frequency": 1.4, "cubic_forces_at_classical_thermal_displacements_percent_of_harmonic": 14, "four_phonon_percent_of_heat_carrying_phonons_scattering": 6, "tunnelling_percent_of_conductivity": 5}, "ground_state": {"method": "r²SCAN", "program": "dft", "energy_above_hull_meV_per_atom": 43, "magnetic_order": "none"}, "notes_on_the_results": {"notes": ["The conductivity would be 6% higher without four-phonon scattering, and unchanged in the relaxation-time approximation.", "Our own correction for the longest sound waves, which phono3py's mesh samples poorly, gives 10% of the conductivity.", "The grains' walls are taken to scatter every phonon. The conductivity in grains includes 0.33 W/(m K) of tunnelling, which was calculated again with the walls' scattering added to the modes' widths. The values by axis within one grain include tunnelling.", "Tunnelling isn't calculated again for the mean values without four-phonon scattering and with one isotope of each element, but is held at 0.33 W/(m K).", "By the fitted force constants, the lowest optical mode at Γ is 92 cm⁻¹, moving the atoms mostly along c, with 99% of its kinetic energy on Ag; and the lowest mode of the waves that double the cell, at q = (0, 1/2, 1/2), is 51 cm⁻¹, with 48% of its kinetic energy on Ag, 27% on Rh, 13% on O and 12% on Pd. A mode can be low because its atoms are heavy, so these shares needn't show which atom is held most loosely.", "A separate calculation of its harmonic spectrum, by frozen waves, found no imaginary mode at its own wavevectors."]}, "run_times": {"this_property": ["Drawing of randomly displaced supercells: 2 s on 4 vCPUs (AMD EPYC).", "r²SCAN single point, 104 runs: from 20 s (56 atoms, 24 k-points) to 82 s (70 atoms, 4×4×4 k-mesh) on 16 vCPUs, summing to 57 min.", "phono3py and FourPhonon, phonon Boltzmann transport with three-phonon scattering and randomly sampled four-phonon processes, after a fit of force constants to given forces (14 atoms, 630 three-phonon q-points): 3.6 min on 16 vCPUs (Intel Xeon).", "Together these used 16 vCPU-hours."]}}